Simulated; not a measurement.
{"formula": "La4HfAs5", "space_group": "I4", "property": "orbital make-up of the electronic states", "method": {"name": "r²SCAN+rVV10, with Löwdin's projections of the states", "program": "our DFT code", "known_error": "In our tests on 61 crystals, our DFT code and VASP agreed within 0.05 eV on a centre and 1 point on a share nine times in ten, but another choice of orbitals often changes a share by 10 to 60% of itself, and typically moves a centre by 0.1 eV, or by 0.3 for an early metal's d and 0.7 for a metal's p."}, "notes": ["Our DFT code projects the states on free atoms' orbitals, made orthogonal by Löwdin's method, and our own script averages over energy, so counts and shares are approximate.", "A shell's centre is the mean energy of the middle 80% of its filled states, over all its element's atoms, and its marks are the means around their 10% and 90% points. Its count includes its share of the bonds, so a formally empty shell has one too.", "Energies are from the Fermi level, and states are counted down to −12 eV, or −17 for La 5d, Hf 5d, As 4s and As 4p. A shell may have gaps between its marks, so its centre is a mean and needn't be a level. Weight in a distant band can pull a mark far out, and the centre too.", "Densities of states are of both spins, and are converged to about 5%, except beside narrow peaks and in dips. Those at the Fermi level are averaged over about 0.1 eV, so beside a steep edge they take in its tail.", "The rest of the states lies in shells that aren't named, such as most elements' outer s, or in no orbital, as between the atoms. Most metals' empty p shells aren't projected on, so their neighbours' counts and shares take in part of that weight.", "The d shell of La is wide enough to take in part of the neighbours' states, so its weight in the filled states and at the Fermi level can be too high.", "The f shell of La is empty in the free atom, so its count is mixed in from other states, and its weight in the filled states and at the Fermi level depends much on the projection.", "These states are calculated without spin–orbit coupling, which would split Hf 5d."], "values": {"filled_shells": {"La 5d": {"electrons_per_atom": 2.0, "centre_eV": null, "lower_mark_eV": null, "upper_mark_eV": -1.1}, "La 4f": {"electrons_per_atom": 0.2, "centre_eV": -1.99, "lower_mark_eV": -5.3, "upper_mark_eV": -0.8}, "Hf 5d": {"electrons_per_atom": 2.6, "centre_eV": null, "lower_mark_eV": null, "upper_mark_eV": -1.5}, "As 4s": {"electrons_per_atom": 1.5, "centre_eV": -10.53, "lower_mark_eV": -11.0, "upper_mark_eV": -9.9}, "As 4p": {"electrons_per_atom": 3.8, "centre_eV": -2.58, "lower_mark_eV": -3.8, "upper_mark_eV": -1.5}}, "states_at_the_fermi_level_per_eV_per_atom": 0.23, "mean_states_per_eV_per_atom_in_ranges_from_the_fermi_level": {"−1.5 to 0 eV": 0.22, "−0.3 to 0 eV": 0.19, "0 to 0.3 eV": 0.29, "0 to 1.5 eV": 0.61}, "shares_at_the_fermi_level_percent": {"La 5d": 58, "As 4p": 16, "Hf 5d": 15, "La 4f": 8, "the rest": 4}, "states_at_the_fermi_level_per_eV_per_atom_of_its_element": {"La 5d": 0.33, "La 4f": 0.047, "Hf 5d": 0.34, "As 4s": 0.002, "As 4p": 0.072}}, "structure": {"cell": {"a": 9.464, "c": 6.053}, "sites": [["La", "8c", 0.0954, 0.3004, 0], ["Hf", "2a", 0, 0, 0.4776], ["As", "2a", 0, 0, 0.0179], ["As", "8c", 0.094, 0.2789, 0.4993]], "relaxed_in": "r²SCAN+rVV10", "starting_structure": "a calculated one from the Alexandria database"}, "ground_state": {"method": "r²SCAN+rVV10", "program": "our DFT code", "energy_above_hull_meV_per_atom": 60, "magnetic_order": "none"}, "notes_on_the_results": {"notes": ["Part of La 5d lies far down, among the s bands, which pull its lower mark down to −9.0 eV, and can pull its centre too, which comes out at −2.99 eV, so neither is given as a value.", "Part of Hf 5d lies far down, among the s bands, which pull its lower mark down to −7.5 eV, and can pull its centre too, which comes out at −2.86 eV, so neither is given as a value.", "Within 1.5 eV of the Fermi level the density of states, per eV and atom and averaged over about 0.1 eV, is highest (1.03) at +1.40 eV. Within 1.5 eV of the Fermi level it is lowest (0.034) at −0.80 eV."]}, "run_times": {"this_property": ["Our DFT code, r²SCAN+rVV10 single point with density of states (10 atoms, 7×7×7 k-mesh, 13×13×13 k-mesh for the density of states): 71 s on 16 vCPUs (AMD EPYC)."]}}